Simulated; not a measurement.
{"material": "amorphous Hf₀.₈P₀.₂O₂.₁ on GaN", "family": "amorphous insulators on GaN and silicon carbide", "design": {"channel": "GaN", "host": "Hf", "guest": "P", "share": 0.2, "nitrogen": 0}, "what": "one cell of amorphous Hf₀.₈P₀.₂O₂.₁", "formula": "Hf24O63P6", "method": "Quenched from the melt with the learned potential PET-MAD, which also gave the vibrations, and relaxed with its cell in r²SCAN (our DFT code). The gap with vibrations is from one snapshot, so its difference from the gap at rest is noisy. A gap is at Γ. It passes over one filled level for every 20 anions, and up to as many empty ones that are spread over fewer than ten atoms. The optical permittivity is from r²SCAN in VASP.", "check_against_measurements": {"summary": "Barriers for holes were compared with 18 photoemission values from three groups, mostly of simple oxides on GaN. A change of insulator within one group's values was 0.63 eV off, against 1.03 eV for predicting no change, but among the metal oxides alone it was hardly better than predicting no change. Barriers for electrons failed the same check (1.6 eV off, no better than no change), and oxynitrides, the interface's own dipole and the other properties are unchecked.", "properties": {"barrier for holes": {"bar": "missed, with an error in a change of 0.63 eV, where 0.5 was allowed and predicting no change gives 1.03", "least_change_taken_as_resolved": "0.65 eV"}}, "failed": {"barrier for electrons": "an error in a change of 1.63 eV, against a bar of 0.50 and 1.60 for predicting no change"}}, "known_limit": "Against 12 measured cases on GaN and SiC, ten of this method's conduction edges were within about 0.8 eV, as often high as low. MgO's was about 3 eV too low, and that of an oxide of Al and Ti 1.5 eV too high. So a change in the barrier for electrons between insulators was no better than predicting none.", "caveats": ["By our own rule, a cell is partly crystallised if its cations' strongest Bragg peak is over half a perfect crystal's. Glassy ones have 0.15 to 0.4 of it, and some lie between.", "The hybrid's gaps of these glasses can miss those of real films by about 2 eV either way. Silica's is 9.9 eV against a measured 8.9 (Afanas'ev and Stesmans, 2000), and MgO's barriers on GaN are 2.3 eV for holes and 0.1 for electrons, against a measured 1.2 and 2.8 (Supardan and colleagues, 2019)."], "quench_ps": 13.8, "partly_crystallised": false, "density_g_cm3": 6.754, "optical_permittivity_zz": 3.32, "gap_ev": {"r2scan": 4.725, "hse06": 5.83, "dielectric_dependent_pbe0": 7.09, "dielectric_dependent_pbe0_with_vibrations": 6.596}, "cations": {"Hf": {"anions_around": 5.833, "median_bond_angstrom": 2.083}, "P": {"anions_around": 4.0, "median_bond_angstrom": 1.536}}, "largest_force_left_ev_angstrom": 0.048, "structure_from_learned_potential": {"lattice_angstrom": [[11.038, 0.0, 0.0], [0.0, 11.038, 0.0], [0.0, 0.0, 11.038]], "sites_fractional": [["P", 0.3129, 0.0621, 0.5241], ["Hf", 0.2633, 0.7917, 0.6612], ["O", 0.6606, 0.4083, 0.8987], ["Hf", 0.9965, 0.1548, 0.1549], ["O", 0.6398, 0.4702, 0.5313], ["O", 0.6227, 0.2251, 0.329], ["O", 0.3321, 0.9263, 0.5554], ["Hf", 0.1809, 0.5408, 0.843], ["O", 0.3888, 0.1202, 0.2259], ["O", 0.4586, 0.2131, 0.8736], ["O", 0.2639, 0.6643, 0.934], ["O", 0.2815, 0.1252, 0.6427], ["Hf", 0.3614, 0.066, 0.8061], ["O", 0.0228, 0.2521, 0.2983], ["O", 0.3796, 0.6954, 0.1526], ["O", 0.6436, 0.7346, 0.6291], ["O", 0.7585, 0.8457, 0.844], ["O", 0.2109, 0.8952, 0.0876], ["O", 0.4805, 0.4967, 0.7344], ["O", 0.4143, 0.4151, 0.2626], ["Hf", 0.2364, 0.5178, 0.5057], ["O", 0.2209, 0.0699, 0.421], ["Hf", 0.8359, 0.4217, 0.8444], ["O", 0.5373, 0.6932, 0.4214], ["Hf", 0.3378, 0.5128, 0.139], ["O", 0.5185, 0.7973, 0.9425], ["P", 0.9576, 0.8674, 0.6405], ["O", 0.8413, 0.4289, 0.0385], ["O", 0.1837, 0.1527, 0.1266], ["O", 0.4084, 0.9099, 0.2932], ["Hf", 0.4751, 0.3997, 0.8772], ["P", 0.6792, 0.1991, 0.1997], ["P", 0.808, 0.753, 0.2056], ["Hf", 0.9979, 0.1239, 0.8435], ["O", 0.0565, 0.6966, 0.1302], ["O", 0.8898, 0.2568, 0.7973], ["Hf", 0.235, 0.0037, 0.2436], ["O", 0.8423, 0.389, 0.4705], ["O", 0.9623, 0.9811, 0.7231], ["Hf", 0.0262, 0.8748, 0.0711], ["Hf", 0.5442, 0.3997, 0.3759], ["Hf", 0.196, 0.2805, 0.9913], ["O", 0.4308, 0.7367, 0.7163], ["O", 0.8165, 0.4817, 0.6727], ["O", 0.9165, 0.7484, 0.7152], ["Hf", 0.3489, 0.8141, 0.99], ["O", 0.2758, 0.3929, 0.8507], ["O", 0.4356, 0.115, 0.4792], ["O", 0.8128, 0.191, 0.1963], ["O", 0.2503, 0.5806, 0.3128], ["O", 0.5117, 0.9908, 0.7476], ["P", 0.8543, 0.7466, 0.8457], ["Hf", 0.4991, 0.6138, 0.5944], ["O", 0.8998, 0.7448, 0.3129], ["O", 0.9669, 0.0306, 0.9914], ["O", 0.1547, 0.3616, 0.4978], ["O", 0.8466, 0.8574, 0.1254], ["O", 0.9645, 0.7734, 0.9256], ["O", 0.0431, 0.9894, 0.2209], ["Hf", 0.7091, 0.7798, 0.4588], ["O", 0.0095, 0.5021, 0.8849], ["Hf", 0.5262, 0.0368, 0.3427], ["Hf", 0.3732, 0.7365, 0.3351], ["O", 0.6864, 0.7704, 0.2653], ["O", 0.2776, 0.8928, 0.818], ["O", 0.1981, 0.8182, 0.3281], ["O", 0.3947, 0.0158, 0.9877], ["O", 0.6214, 0.2864, 0.1065], ["O", 0.0157, 0.2605, 0.0029], ["O", 0.6151, 0.0768, 0.1672], ["O", 0.3658, 0.32, 0.0565], ["O", 0.0877, 0.8373, 0.6041], ["Hf", 0.0779, 0.6816, 0.3171], ["Hf", 0.9887, 0.5332, 0.0771], ["Hf", 0.0101, 0.3935, 0.3987], ["O", 0.807, 0.6334, 0.128], ["O", 0.065, 0.5779, 0.4631], ["O", 0.2009, 0.6019, 0.677], ["O", 0.8658, 0.8741, 0.5399], ["O", 0.6537, 0.4759, 0.2606], ["O", 0.005, 0.5023, 0.2518], ["O", 0.4157, 0.4692, 0.4947], ["Hf", 0.459, 0.1617, 0.0676], ["Hf", 0.6745, 0.4888, 0.0853], ["O", 0.7992, 0.6239, 0.8701], ["Hf", 0.58, 0.8333, 0.7809], ["O", 0.805, 0.6139, 0.4848], ["P", 0.7792, 0.4923, 0.5407], ["O", 0.4956, 0.513, 0.0296], ["O", 0.1784, 0.1521, 0.8579], ["O", 0.6413, 0.9445, 0.4352], ["O", 0.1691, 0.4637, 0.0622], ["O", 0.3286, 0.6897, 0.5146]]}, "structure_after_r2scan": {"lattice_angstrom": [[11.128, -0.052, -0.176], [-0.052, 10.794, 0.067], [-0.176, 0.067, 11.216]], "sites_fractional": [["P", 0.3153, 0.0684, 0.52], ["Hf", 0.2657, 0.7903, 0.6588], ["O", 0.6582, 0.4157, 0.9036], ["Hf", 0.9968, 0.1535, 0.1678], ["O", 0.6424, 0.4665, 0.5341], ["O", 0.6316, 0.2175, 0.3299], ["O", 0.3324, 0.9308, 0.5565], ["Hf", 0.1801, 0.5388, 0.8374], ["O", 0.3916, 0.1097, 0.22], ["O", 0.4635, 0.2134, 0.8764], ["O", 0.258, 0.6776, 0.9122], ["O", 0.2886, 0.1359, 0.6355], ["Hf", 0.3629, 0.0703, 0.7994], ["O", 0.015, 0.2299, 0.3214], ["O", 0.3794, 0.6936, 0.1505], ["O", 0.642, 0.7339, 0.6329], ["O", 0.759, 0.8594, 0.8324], ["O", 0.2113, 0.8912, 0.0858], ["O", 0.4822, 0.4913, 0.7299], ["O", 0.4185, 0.3983, 0.2665], ["Hf", 0.2391, 0.512, 0.5041], ["O", 0.2225, 0.0721, 0.4167], ["Hf", 0.8302, 0.4327, 0.852], ["O", 0.5412, 0.6873, 0.4168], ["Hf", 0.3473, 0.5046, 0.1444], ["O", 0.5153, 0.7983, 0.9371], ["P", 0.9592, 0.8693, 0.6266], ["O", 0.8367, 0.4522, 0.0421], ["O", 0.1804, 0.1479, 0.1322], ["O", 0.4071, 0.9047, 0.3046], ["Hf", 0.4743, 0.401, 0.8769], ["P", 0.6805, 0.1925, 0.2015], ["P", 0.7954, 0.7671, 0.2042], ["Hf", 0.9909, 0.1137, 0.8346], ["O", 0.0497, 0.6826, 0.1177], ["O", 0.8935, 0.2606, 0.8246], ["Hf", 0.2353, 0.9958, 0.2454], ["O", 0.8444, 0.39, 0.4783], ["O", 0.9596, 0.9882, 0.7027], ["Hf", 0.027, 0.8706, 0.0684], ["Hf", 0.5483, 0.3916, 0.3809], ["Hf", 0.1952, 0.2768, 0.9998], ["O", 0.4321, 0.7357, 0.7123], ["O", 0.8165, 0.4781, 0.6774], ["O", 0.9096, 0.7554, 0.7044], ["Hf", 0.3486, 0.8154, 0.9881], ["O", 0.2795, 0.393, 0.854], ["O", 0.4352, 0.1232, 0.4718], ["O", 0.8127, 0.1869, 0.1929], ["O", 0.2537, 0.5696, 0.3103], ["O", 0.5109, 0.9971, 0.7479], ["P", 0.8564, 0.761, 0.8347], ["Hf", 0.5, 0.6111, 0.5935], ["O", 0.8967, 0.7213, 0.2919], ["O", 0.9741, 0.0441, 0.994], ["O", 0.1537, 0.354, 0.5046], ["O", 0.8493, 0.8598, 0.1174], ["O", 0.9685, 0.7994, 0.9077], ["O", 0.045, 0.9789, 0.2201], ["Hf", 0.7038, 0.7855, 0.4669], ["O", 0.0119, 0.4993, 0.8843], ["Hf", 0.5285, 0.0329, 0.3483], ["Hf", 0.3727, 0.7272, 0.3345], ["O", 0.7021, 0.8253, 0.2824], ["O", 0.2777, 0.8999, 0.8075], ["O", 0.1979, 0.8082, 0.3209], ["O", 0.389, 0.0142, 0.9815], ["O", 0.6211, 0.2815, 0.109], ["O", 0.026, 0.3035, 0.0561], ["O", 0.6163, 0.0667, 0.1734], ["O", 0.3656, 0.3094, 0.0592], ["O", 0.0883, 0.8364, 0.6017], ["Hf", 0.0748, 0.6698, 0.3048], ["Hf", 0.0082, 0.4994, 0.0765], ["Hf", 0.0083, 0.3833, 0.4063], ["O", 0.7361, 0.6623, 0.1307], ["O", 0.0694, 0.5741, 0.4563], ["O", 0.2041, 0.5954, 0.6715], ["O", 0.8721, 0.8759, 0.5212], ["O", 0.6535, 0.468, 0.2663], ["O", 0.0162, 0.483, 0.253], ["O", 0.4174, 0.4654, 0.4913], ["Hf", 0.4628, 0.1541, 0.0683], ["Hf", 0.6682, 0.4934, 0.0922], ["O", 0.8063, 0.6352, 0.8648], ["Hf", 0.5771, 0.8352, 0.7803], ["O", 0.8044, 0.6188, 0.4933], ["P", 0.7804, 0.4925, 0.5461], ["O", 0.4916, 0.5109, 0.0312], ["O", 0.1628, 0.1605, 0.8602], ["O", 0.6244, 0.9479, 0.4681], ["O", 0.191, 0.4698, 0.053], ["O", 0.3317, 0.6887, 0.5123]]}, "run_times": ["r²SCAN and HSE06 on the channel's crystal in our DFT code (4 atoms): 11 s on 16 vCPUs (Intel Xeon).", "melt, quench and vibrations of the glass with PET-MAD, 6 runs (93 atoms): 1,009 to 1,897 s each on 4 vCPUs (AMD EPYC, Intel Xeon).", "r²SCAN relaxation of the glass in our DFT code, 6 runs (93 atoms): 113 to 845 s each on 16 vCPUs (AMD EPYC).", "levels of the glass in our DFT code, once with HSE06 and twice with dielectric-dependent PBE0, 6 runs (93 atoms): 370 to 1,429 s each on 16 vCPUs (AMD EPYC, Intel Xeon).", "melt and quench of the insulator on the channel with PET-MAD, 10 runs (270 atoms): 694 to 1,457 s each on 16 vCPUs (AMD EPYC, Intel Xeon).", "r²SCAN relaxation of the stack in our DFT code, 10 runs (360 atoms): 513 to 949 s each on 16 vCPUs (Intel Xeon)."]}